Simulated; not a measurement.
{"formula": "Mg4IrGe", "space_group": "C2/c", "property": "optical response and colour of a metal", "method": {"name": "r²SCAN", "program": "dft", "known_error": "In our tests on 21 metals, its reflectance near 633 nm missed the measured one by 4 percentage points in the median, but by 19 to 28 in copper, TiN and AuAl₂, and in an earlier test by 38 in VN."}, "notes": ["The spectrum is that of independent particles, without local fields or spin–orbit coupling. The free electrons' damping isn't calculated, but taken as 0.1 eV. The transitions between bands are smeared by 0.1 eV, and their lifetimes, which would smooth peaks and dips, are left out.", "A reflectance is a flat surface's at normal incidence, and the colour is that of its mirror reflection in daylight. They and ε are means over polarisations. The film is free-standing and has that mean ε, and the sunlight is AM1.5G. The sphere is far smaller than the wavelength, and a value for a range is a mean over photon energy.", "The lowest plasmon is taken as the first energy at which ε₁ rises through zero with an ε₂ under 2, or under 5 if that zero is sharp. The strongest peak of energy loss can lie far higher. Over 8 eV ε₁ often grazes zero, so the plasmon can be many eV wide, and another zero could have counted. Its energy hasn't been tested against measurement."], "values": {"unscreened_plasma_energy_of_free_electrons_eV": 3.05, "least_unscreened_plasma_energy_over_polarisations_eV": 2.75, "polarisation_of_plasmon_and_onset": "in the direction in which the crystal conducts best", "lowest_plasmon_eV": 12.86, "interband_onset_eV": null, "reflectance_percent": {"450 nm": 51, "550 nm": 56, "633 nm": 55, "650 nm": 55}, "permittivity_at_633_nm": {"ε1": -0.58, "ε2": 21}, "interband_ε2": {"0.5 eV": 42, "0.75 eV": 27, "1 eV": 24, "1.25 eV": 26, "1.5 eV": 25, "2 eV": 21, "3 eV": 12, "5 eV": 6.0}, "plasmonic_quality_−ε1/ε2_at_633_nm": 0.03, "colour_CIELAB": {"L*": 79, "a*": -2, "b*": 4, "C*": 4}, "sunlight_absorbed_by_an_opaque_piece_percent": 44, "daylight_through_a_10_nm_film_percent": 24, "width_of_hyperbolic_range_eV": 0.0, "absorption_of_a_small_sphere_in_water_um2_per_um3": {"400 to 700 nm": 17, "700 to 1350 nm": 5.4}, "mean_interband_ε2_from_800_to_2500_nm": 27}, "structure": {"cell": {"a": 8.4, "b": 12.176, "c": 5.587, "beta": 120.22}, "sites": [["Mg", "8f", 0.1198, 0.1723, 0.0766], ["Mg", "8f", 0.2037, 0.4441, 0.2746], ["Ir", "4e", 0, 0.009, 0.25], ["Ge", "4e", 0, 0.6404, 0.25]], "relaxed_in": "r²SCAN", "starting_structure": "a guess, made by putting other elements into a known structure and scaling its cell"}, "ground_state": {"method": "r²SCAN", "program": "dft", "energy_above_hull_meV_per_atom": 146, "magnetic_order": "none", "kind_of_order_is_decided_in_this_method": false}, "notes_on_the_results": {"notes": ["The free electrons' plasma energy is 3.05 eV (3.3 along a, 3.1 along b and 2.7 perpendicular to the ab plane). The plasmon is given for light polarised in the direction in which the crystal conducts best. That polarisation's ε₁ first rises through zero at 0.89 eV, but with an ε₂ of 27 that is too damped to count as a plasmon. The lowest zero that is sharp, or has little loss, is the plasmon at 12.86 eV.", "For light polarised in the direction in which the crystal conducts best, the ε₂ of the transitions between bands is already over 1 at 0.3 eV, the lowest energy that is looked at, so no onset is given. A clear window, in which it stays under 1 just above the plasmon, is looked for only where the plasmon lies under 5 eV.", "At 633 nm, by axis, ε is −4.6 + 25i perpendicular to the bc plane, −0.73 + 20i along b and 3.5 + 19i along c. Depending on the polarisation, the reflectance runs from 50 to 61%, a contrast of 11 points.", "The absorption of a small sphere of it in water has no strong, clear peak between 0.5 and 5 eV, but rises to 90 μm² per μm³ by 5 eV. The sphere's plasmon needs ε₁ near −3.5 and a small ε₂.", "From 1.24 eV to 2.15 eV, ε₁ is negative for one polarisation and positive for another, and that is the widest of several such stretches. But to count as hyperbolic it has to be larger in size than ε₂ in both, and no such range is 0.05 eV wide. Within that stretch it comes nearest at 1.96 eV, where ε is −4.6 + 25i perpendicular to the bc plane and 3.5 + 19i along c."]}, "run_times": {"this_property": ["r²SCAN single point with independent-particle optics (12 atoms, 240 k-points, 120-point k-mesh for the optics, 153 bands, k·p interpolation between the k-points): 37 s on 16 vCPUs (AMD EPYC)."]}}